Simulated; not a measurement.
{"formula": "Ag2InAl", "space_group": "Pmm2", "property": "optical response and colour of a metal", "method": {"name": "r²SCAN", "program": "dft", "known_error": "In our tests on 21 metals, its reflectance near 633 nm missed the measured one by 4 percentage points in the median, but by 19 to 28 in copper, TiN and AuAl₂, and in an earlier test by 38 in VN."}, "notes": ["The spectrum is that of independent particles, without local fields or spin–orbit coupling. The free electrons' damping isn't calculated, but taken as 0.1 eV. The transitions between bands are smeared by 0.1 eV, and their lifetimes, which would smooth peaks and dips, are left out.", "A reflectance is a flat surface's at normal incidence, and the colour is that of its mirror reflection in daylight. They and ε are means over polarisations. The film is free-standing and has that mean ε, and the sunlight is AM1.5G. The sphere is far smaller than the wavelength, and a value for a range is a mean over photon energy. The dip is the lowest clear local minimum from 390 to 750 nm, and its place is only rough.", "r²SCAN puts the filled d bands of Ag too high, so any transitions from them begin too low, in a true metal by some tenths of an eV.", "The lowest plasmon is taken as the first energy at which ε₁ rises through zero with an ε₂ under 2, or under 5 if that zero is sharp. The strongest peak of energy loss can lie far higher. Over 8 eV ε₁ often grazes zero, so the plasmon can be many eV wide, and another zero could have counted. Its energy hasn't been tested against measurement."], "structure": {"cell": {"a": 3.243, "b": 4.015, "c": 5.669}, "sites": [["Ag", "1a", 0, 0, 0], ["Ag", "1d", 0.5, 0.5, 0.2607], ["In", "1a", 0, 0, 0.5049], ["Al", "1d", 0.5, 0.5, 0.784]], "relaxed_in": "r²SCAN", "starting_structure": "a calculated one from the Alexandria database"}, "values": {"unscreened_plasma_energy_of_free_electrons_eV": 7.26, "least_unscreened_plasma_energy_over_polarisations_eV": 6.29, "polarisation_of_plasmon_and_onset": "along b", "lowest_plasmon_eV": 11.12, "interband_onset_eV": null, "reflectance_percent": {"450 nm": 72, "550 nm": 75, "633 nm": 78, "650 nm": 78}, "permittivity_at_633_nm": {"ε1": -21, "ε2": 22}, "dip_in_reflectance": {"wavelength_nm": 450, "reflectance_percent": 72}, "interband_ε2": {"0.5 eV": 55, "0.75 eV": 72, "1 eV": 56, "1.25 eV": 38, "1.5 eV": 29, "2 eV": 21, "3 eV": 12, "5 eV": 2.6}, "plasmonic_quality_−ε1/ε2_at_633_nm": 0.94, "colour_CIELAB": {"L*": 90, "a*": 1, "b*": 3, "C*": 3}, "sunlight_absorbed_by_an_opaque_piece_percent": 23, "daylight_through_a_10_nm_film_percent": 18, "width_of_hyperbolic_range_eV": 0.0, "absorption_of_a_small_sphere_in_water_um2_per_um3": {"400 to 700 nm": 10, "700 to 1350 nm": 2.5}, "mean_interband_ε2_from_800_to_2500_nm": 51}, "ground_state": {"method": "r²SCAN", "program": "dft", "energy_above_hull_meV_per_atom": 78, "magnetic_order": "none"}, "notes_on_the_results": {"notes": ["The free electrons' plasma energy is 7.26 eV (7.7 along a, 7.7 along b and 6.3 along c). The plasmon is given for light polarised along b, where the crystal conducts best. With the transitions between bands, the lowest plasmon lies at 11.12 eV, where that polarisation's ε₁ rises through zero and ε₂, with the free electrons' part, is 1.2.", "Up to 8 eV, the mean ε₂ of the transitions between bands has a local peak of 73 at 0.8 eV. For light polarised along b, the ε₂ of the transitions between bands is already over 1 at 0.3 eV, the lowest energy that is looked at, so no onset is given. A clear window, in which it stays under 1 just above the plasmon, is looked for only where the plasmon lies under 5 eV.", "At 633 nm, by axis, ε is −29 + 11i along a, −24 + 20i along b and −8.5 + 34i along c. Depending on the polarisation, it reflects 88% along a, 79% along b and 66% along c, a contrast of 22 points.", "The absorption of a small sphere of it in water has no strong, clear peak between 0.5 and 5 eV, but rises to 213 μm² per μm³ by 5 eV. The sphere's plasmon needs ε₁ near −3.5 and a small ε₂.", "From 1.12 eV to 1.69 eV, ε₁ is negative for one polarisation and positive for another. But to count as hyperbolic it has to be larger in size than ε₂ in both, and no such range is 0.05 eV wide. Within that stretch it comes nearest at 1.52 eV, where ε is −52 + 25i along a, −31 + 30i along b and 4.5 + 36i along c."]}, "run_times": {"this_property": ["r²SCAN single point with independent-particle optics (4 atoms, 792 k-points, 396-point k-mesh for the optics, 52 bands, k·p interpolation between the k-points): 39 s on 4 vCPUs (AMD EPYC)."]}}